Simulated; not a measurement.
{"formula": "Ca6Cu2N", "space_group": "P2_1/c", "property": "relaxed structure and formation energy", "method": {"name": "r²SCAN", "program": "dft", "known_error": "On alloys and other crystals with few anions or none in our tests, it missed measured formation enthalpies by 0.05 eV per atom and volumes by 1.5% on average. Its competing phases and elements may have used any of our builds. Put on one zero, their energies agreed within 0.13 meV per atom in nine of ten, but about one magnetic run in fifty ended in another state."}, "notes": ["A learned potential took the relaxation's first steps, and DFT finished it. No distortion of lower symmetry was looked for, except any that an order of spins or orbitals brings, so the crystal may be unstable against one.", "The hull is built from a list of measured and predicted phases of these elements, in the same method. Most of those were relaxed by a learned potential and then loosely by DFT, which in a few left the potential's cell as it was.", "In our tests the cohesive energies of 22 transition metals missed by 0.4 eV per atom on average, and a compound carries its elements' errors in proportion.", "The states at the Fermi level are averaged over about 0.1 eV.", "A label such as Ca1 counts that element's sites, in the structure's order.", "The formation energy is relative to fcc Ca, fcc Cu and N₂ molecules.", "Our list of phases has no other structure of this formula, so none was compared."], "structure": {"cell": {"a": 6.791, "b": 7.386, "c": 11.721, "beta": 124.2}, "sites": [["Ca", "4e", 0.1214, 0.0312, 0.2349], ["Ca", "4e", 0.2142, 0.7118, 0.0561], ["Ca", "4e", 0.3502, 0.1663, 0.0542], ["Cu", "4e", 0.2849, 0.0933, 0.7514], ["N", "2a", 0, 0, 0]], "relaxed_in": "r²SCAN", "before_relaxation": {"source": "a calculated one from the Alexandria database", "space_group": "P2_1/c", "cell": {"a": 6.78, "b": 7.452, "c": 11.693, "beta": 124.27}, "sites": [["Ca", "4e", 0.1238, 0.0294, 0.2368], ["Ca", "4e", 0.2131, 0.7112, 0.0552], ["Ca", "4e", 0.3526, 0.1661, 0.0538], ["Cu", "4e", 0.2858, 0.0963, 0.7503], ["N", "2a", 0, 0, 0]]}}, "values": {"formation_energy_eV_per_atom": -0.315, "energy_above_hull_meV_per_atom": 40, "cohesive_energy_eV_per_atom": 3.1, "band_gap_eV": 0.0, "states_at_fermi_level_per_eV_per_atom": 0.47, "unenhanced_sommerfeld_coefficient_mJ_per_K2_per_mol_of_atoms": 1.1, "density_g_per_cm3": 2.61, "volume_Å3_per_atom": 27.01, "magnetic_order": "none", "dimensions_of_bonding": 3, "is_polar": false, "nearest_neighbours_Å": {"Ca–N": 2.4, "Ca–Cu": 2.94}, "neighbours": {"Ca1": "1 N at 2.40 Å and 2 Cu at 2.95 and 3.00 Å", "Ca2": "1 N at 2.45 Å, 3 Cu (1 at 3.05, 1 at 3.18 and 1 at 3.39 Å) and 4 Ca at 3.41 to 3.49 Å", "Ca3": "1 N at 2.42 Å and 3 Cu (1 at 2.94, 1 at 3.14 and 1 at 3.36 Å)", "Cu": "8 Ca at 2.94 to 3.39 Å", "N": "6 Ca (2 at 2.40, 2 at 2.42 and 2 at 2.45 Å) [NCa₆ octahedron]"}, "shortest_distances_of_other_pairs_Å": {"Ca–Ca": 3.4}, "lowest_mixture_of_other_formulas": [{"formula": "Ca2Cu", "space_group": "Pnma", "share_of_atoms": 0.667, "formation_energy_eV_per_atom": -0.084, "structure_is_from": "the Materials Project"}, {"formula": "Ca2N", "space_group": "R-3m", "share_of_atoms": 0.333, "formation_energy_eV_per_atom": -0.897, "structure_is_from": "the Materials Project"}], "energy_above_that_mixture_meV_per_atom": 40}, "notes_on_the_results": {"notes": ["The relaxed crystal is itself among the listed phases, one from Alexandria.", "No moments survive from a start with parallel spins. The first, coarse run had moments, which died in the relaxation."]}, "run_times": {"relaxation_and_ground_state": ["The learned potential PET-MAD, first guess at the structure, which DFT may not use (18 atoms): 11 s on 4 vCPUs (Intel Xeon).", "r²SCAN single point (18 atoms, 24 k-points, spin-polarised): 87 s on 4 vCPUs (Intel Xeon).", "r²SCAN single point, 3 runs (18 atoms): from 5 s (72 k-points, light settings) to 22 s (200 k-points) on 16 vCPUs (AMD EPYC), summing to 48 s.", "r²SCAN relaxation (18 atoms, 90 k-points, spin-polarised, 4 steps): 62 s on 16 vCPUs (AMD EPYC).", "r²SCAN single point with band energies (18 atoms, 96 k-points, bands at 162 k-points): 24 s on 16 vCPUs (AMD EPYC).", "Together these used 42 vCPU-minutes."]}}